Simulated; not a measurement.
{"formula": "Ca3PN", "space_group": "Pnma", "property": "refractive index and optical absorption", "method": {"name": "r²SCAN by independent particles, moved to HSE06's gap, without excitons, local fields, phonons or spin–orbit coupling", "program": "dft", "known_error": "In our tests on 54 crystals with direct gaps over 1.2 eV, it missed the refractive index measured below the gap by 3% on average, while Abbe numbers were about a quarter too high, and absorption near the edge was often only half the measured."}, "notes": ["The onsets share the error of HSE06's gap. In our tests on 150 semiconductors to which it gave 1 to 4 eV, HSE06 missed the measured gap by 0.3 eV on average, and was up to about 1 eV too narrow in ionic ones.", "The remaining notes are on the crystal's structure and ground state.", "The gap in r²SCAN is typically 20 to 30% too narrow, by our tests."], "caution": "Some of these results are doubtful; see the notes after them.", "structure": {"cell": {"a": 6.701, "b": 9.403, "c": 6.616}, "sites": [["Ca", "4c", 0.0183, 0.25, 0.0653], ["Ca", "8d", 0.2089, 0.0345, 0.7087], ["P", "4c", 0.4628, 0.25, 0.9929], ["N", "4a", 0, 0, 0]], "relaxed_in": "r²SCAN", "starting_structure": "a guess, made by putting other elements into another crystal's structure, and relaxing or resizing it with learned potentials"}, "values": {"refractive_index_at_long_wavelengths": 2.52, "electronic_permittivity": 6.34, "refractive_index_at_589_nm": 2.81, "refractive_index_at_589_nm_by_polarisation": {"along a": 2.84, "along b": 2.82, "along c": 2.77}, "birefringence_at_long_wavelengths": 0.025, "birefringence_at_589_nm": 0.062, "abbe_number": null, "onset_of_direct_absorption_at_1_per_μm_eV": 2.23, "onset_above_band_gap_eV": 0.13, "onset_of_direct_absorption_at_10_per_μm_eV": 3.21, "direct_absorption_at_589_nm_per_μm": 0.13, "efficiency_of_an_ideal_solar_cell_0.5_μm_thick_by_direct_absorption_percent": 16.7}, "ground_state": {"method": "r²SCAN", "program": "dft", "energy_above_hull_meV_per_atom": 0, "magnetic_order": "none"}, "notes_on_the_results": {"notes": ["Every transition is moved up by 0.53 eV, which makes the least direct gap 2.10 eV, as in HSE06. That is also its band gap.", "The transition across r²SCAN's least direct gap, at Γ, is weak: its Kane energy 2|p|²/m is 0.48 eV, as a mean over polarisations (0.38 along a, 1.0 along b and 0.00 along c). That is summed over the 2 transitions within about 0.03 eV of the lowest. The first transition at that point whose mean Kane energy is 1 eV or more lies 0.74 eV higher.", "Some polarisation reaches 1 per μm at 2.17 eV, and at 2.27 eV all of them do, a spread of 0.10 eV. By axis, it is first reached at 2.23 eV along a, 2.17 eV along b and 2.27 eV along c.", "Up to 9 eV, the mean ε₂, smoothed, has peaks of 11 at 4.1 eV and 4.7 at 8.6 eV.", "Light of 589 nm lies above the direct gap, so the index there is the real part of a complex one, which we haven't tested and which can change fast with the wavelength. The mean index rises by 0.2252 from 656 to 486 nm, for an Abbe number of 8.0, which doesn't count, since the crystal absorbs at or near those wavelengths.", "Sunlight (AM1.5G) offers 12.6 mA/cm² above the band gap of 2.10 eV, of which a film 500 nm thick on a mirror, with no reflection at its front, absorbs 10.1. With only the radiative loss of a perfect absorber with that gap, a film's efficiency would be 16.7%."]}, "run_times": {"this_property": ["HSE06 single point (20 atoms, 24 k-points): 18 s on 16 vCPUs (AMD EPYC).", "r²SCAN single point with independent-particle optics, 2 runs (20 atoms, 36 k-points): 27 s (1 k-point for the optics, 93 empty bands) and 8.7 min (140 empty bands) on 4 vCPUs (AMD EPYC).", "Together these used 41 vCPU-minutes."]}}